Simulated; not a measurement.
{"formula": "Sb8Se3S9", "space_group": "P-1", "property": "point defect", "of": {"defect": "S on Se's site", "site": ["Se", "2i", 0.0961, 0.8691, 0.944]}, "method": {"name": "r²SCAN+rVV10 supercell at one k-point, searched from several starting structures in PBEsol, corrected for its size, and set against HSE06's band edges", "program": "VASP 6.6.1, with our DFT code for the band edges and the permittivity, and pydefect 0.10.1 for the correction", "known_error": "This sort of defect wasn't checked systematically, but donors' levels deeper than 0.1 eV were 0.4 eV from measured ones on average, and anion vacancies' 0.6 eV; formation energies were 0.5 eV off for Schottky and Frenkel pairs, nearly all in halides, and a like calculation of neutral oxygen vacancies was 0.8 eV off."}, "notes": ["Charges from +2 to −2 were calculated, in a supercell of 80 atoms whose images lie 12.2 Å apart. There, at one mean-value k-point, away from Γ, VASP relaxed 18 defect structures with PBEsol, and then, with r²SCAN+rVV10, the best at each charge that the defect held. A relaxation stops, often at its first step in the second functional, once it is predicted to gain under 4 meV more in the first or 8 meV in the second, and that gain is counted. One that runs out of steps may have up to 50 meV left. The size correction (after Kumagai and Oba) uses a static permittivity of 12 to 106 by axis. Of three sites it is on the one that is lowest at a charge of 0, by 0.02 and 0.03 eV in PBEsol. Its other charges were started only there, and on another site its levels may differ.", "An electron that might trap itself beside it wasn't sought. Only the nearest neighbours are listed, so longer bonds may be left out.", "The remaining notes are on the crystal's structure and ground state.", "The gap in r²SCAN+rVV10 is typically 20 to 30% too narrow, by our tests."], "caution": "Some of these results are doubtful; see the notes after them.", "structure": {"cell": {"a": 7.746, "b": 11.295, "c": 12.222, "alpha": 90.31, "beta": 108.35, "gamma": 90}, "sites": [["Sb", "2i", 0.0511, 0.4671, 0.3536], ["Sb", "2i", 0.113, 0.3342, 0.9701], ["Sb", "2i", 0.1396, 0.8228, 0.5312], ["Sb", "2i", 0.2049, 0.96, 0.1508], ["Sb", "2i", 0.3083, 0.0334, 0.8532], ["Sb", "2i", 0.3606, 0.168, 0.473], ["Sb", "2i", 0.3928, 0.6721, 0.0293], ["Sb", "2i", 0.4448, 0.5336, 0.6462], ["Se", "2i", 0.0186, 0.1958, 0.7832], ["Se", "2i", 0.0961, 0.8691, 0.944], ["Se", "2i", 0.2711, 0.3048, 0.2863], ["S", "2i", 0.0633, 0.0613, 0.3783], ["S", "2i", 0.1461, 0.3757, 0.5458], ["S", "2i", 0.187, 0.5591, 0.1204], ["S", "2i", 0.2284, 0.6893, 0.7044], ["S", "2i", 0.3143, 0.4431, 0.8739], ["S", "2i", 0.3492, 0.6203, 0.4515], ["S", "2i", 0.3983, 0.1231, 0.0468], ["S", "2i", 0.4345, 0.9414, 0.6212], ["S", "2i", 0.4776, 0.8063, 0.2051]], "relaxed_in": "r²SCAN+rVV10", "starting_structure": "an ordered model of a disordered alloy, made by putting other elements into a structure from the Materials Project or the Crystallography Open Database and relaxing it with the learned potential PET-OMat"}, "values": {"host_band_gap_eV": 1.68, "stable_charges": null, "transition_levels": [], "formation_energy_with_fermi_level_at_valence_band_top_eV": {"0": -0.04}, "formation_energy_with_fermi_level_in_mid_gap_eV": -0.04, "growth_for_these_energies": {"favours_the_defect": "most", "chemical_potentials_from_elements_at_0_K_eV": {"S": -0.05, "Se": 0.0}, "in_equilibrium_with": ["solid Sb₂S₃ from the Materials Project"]}}, "ground_state": {"method": "r²SCAN+rVV10", "program": "our DFT code", "energy_above_hull_meV_per_atom": 4, "magnetic_order": "none"}, "notes_on_the_results": {"notes": ["Aligned by the mean electrostatic potential, HSE06's valence-band top lies 0.23 eV below r²SCAN+rVV10's, and its conduction-band bottom 0.16 eV above r²SCAN+rVV10's, whose gap is 1.29 eV with the supercell's settings. These values leave out spin–orbit coupling, which narrows the ground state's gap by 0.04 eV. Unless it is said below, a deep level stays put while those edges move, so its depth changes by that edge's shift.", "At a charge of 0, it has 4 Sb at 2.46 to 3.15 Å, where Se had 4 Sb at 2.60 to 3.14 Å. At a charge of +2, it has 3 Sb at 2.48 to 2.76 Å, where Se had 4 Sb at 2.60 to 3.14 Å (of which 1 Sb is now 3.65 Å away), and lies 0.3 Å off the site, and 2 S atoms have moved 0.7 to 0.8 Å off their sites. At a charge of −2, it has 4 Sb at 2.49 to 3.16 Å, where Se had 4 Sb at 2.60 to 3.14 Å, and 2 Sb atoms have moved 0.7 to 1.0 Å off their sites.", "These energies put the crystal 4 meV per atom above its competing phases of other formulas, which is within the functional's error, so it is taken as level with them, which narrows the chemical potentials' range or fixes them.", "The last two holes at a charge of +2 were also put into the perfect crystal, with their distortion, and relaxed as the defect was. Their level there is 0.06 eV above the valence-band top. The defect's own level can't be set directly against that, since its size correction puts the whole charge at the guest. With the guest and the pair corrected as two point charges instead, the defect binds each hole 0.02 eV more deeply than the perfect crystal does. The crystal may also hold a deeper pair of another kind, which wasn't sought. The last two electrons at a charge of −2 were also put into the perfect crystal, with their distortion, and relaxed as the defect was. Their level there is 1.47 eV above the valence-band top. The defect's own level can't be set directly against that, since its size correction puts the whole charge at the guest. With the guest and the pair corrected as two point charges instead, the defect binds each electron about as deeply as the perfect crystal does. The crystal may also hold a deeper pair of another kind, which wasn't sought.", "These further numbers aren't settled. With a calculated band mass of 0.93 free-electron masses, a hydrogen-like model would bind the hole at a charge of −1 by roughly 0.022 eV.", "At a charge of +2 the last two holes are bound hardly more deeply, if at all, than a pair that the perfect crystal holds by itself. So they may well be the host's, and that charge isn't counted. At a charge of −2 the last two electrons are bound hardly more deeply, if at all, than a pair that the perfect crystal holds by itself. So they may well be the host's, and that charge isn't counted. Whether a charge more positive than 0 is stable isn't known, since that turns on an energy that this method can't give. Whether a charge more negative than 0 is stable isn't known, since that turns on an energy that this method can't give.", "These numbers aren't settled, and are only for information. Counted from the valence-band top, the runs put the level (+2/0) at 0.07 eV and the level (0/−2) at 1.41 eV.", "When neutral it costs about nothing, so it mixes freely with the host.", "With two or more holes, this defect may have a lower structure than the search found, since the atoms around it can then bond or move in more ways than were tried. So the values that this is likeliest to change aren't given, and the others are for the structures that were found."]}, "run_times": {"this_property": ["Our DFT code, r²SCAN single point, 2 runs (40 atoms): 12 s (12 k-points) and 31 s (45 k-points) on 16 vCPUs (AMD EPYC).", "Our DFT code, r²SCAN single point with band energies, 6 runs (40 atoms): from 18 s (12 k-points, bands at 15 k-points) to 62 s (12 k-points, bands at 69 k-points) on 16 vCPUs (AMD EPYC), summing to 3.8 min.", "Our DFT code, HSE06 single point with band energies (40 atoms, 6 k-points, bands at 5 k-points): 7.8 min on 32 vCPUs (AMD EPYC).", "Our DFT code, r²SCAN DFPT Γ-point phonons, permittivity and Born charges with their ground state (40 atoms, 24 k-points, further k-points of its own for the field's response): 13 min on 16 vCPUs (AMD EPYC).", "Our DFT code, r²SCAN DFPT Γ-point phonons with their ground state (40 atoms, 90 k-points): 33 min on 16 vCPUs (AMD EPYC).", "pydefect, finite-size charge corrections, 20 runs: 2 to 5 s each on 4 vCPUs, summing to 69 s.", "Its runs, timed or not, include those on the perfect crystal, and any on an element, but not those behind its hull of competing phases."]}}